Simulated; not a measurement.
{"formula": "Ag2GaTe3", "space_group": "Cc", "property": "electric field gradients and quadrupole couplings", "method": {"name": "r²SCAN+rVV10", "program": "dft", "known_error": "In our tests on 74 crystals, 83 quadrupole couplings of various elements lay typically 10% from the measured ones, and within 25% four times in five, though small ones can be far off."}, "notes": ["The gradients are for atoms at rest. Vzz is the tensor's principal value of largest size. A coupling is the size of eQVzz/h, for the isotope's tabulated quadrupole moment Q (Stone, IAEA, INDC(NDS)-0833, 2021). A site's number counts its element's sites in the structure's order.", "Spin–orbit coupling is left out, which can move the gradients at and beside Te. In our tests it moved some heavy elements' by next to nothing, and Bi's in Bi₂Se₃ by over half."], "caution": "Some of these results are doubtful; see the notes after them.", "structure": {"cell": {"a": 7.631, "b": 13.36, "c": 7.499, "beta": 108.67}, "sites": [["Ag", "4a", 0, 0.0848, 0], ["Ag", "4a", 0.005, 0.2547, 0.501], ["Ga", "4a", 0.0148, 0.418, 0.0111], ["Te", "4a", 0.374, 0.4149, 0.1175], ["Te", "4a", 0.383, 0.0772, 0.1372], ["Te", "4a", 0.3828, 0.2429, 0.618]], "relaxed_in": "r²SCAN+rVV10", "starting_structure": "a calculated one from the Alexandria database"}, "values": {"sites": {"Ag1": {"Vzz_1e21_V_per_m2": 1.99, "asymmetry": 0.65}, "Ag2": {"Vzz_1e21_V_per_m2": 1.4, "asymmetry": 0.25}, "Ga": {"Vzz_1e21_V_per_m2": -2.24, "asymmetry": 0.86, "Vzz_axis": "at 26° to its shortest bond (to Te)", "isotope": "69Ga", "quadrupole_coupling_size_MHz": 9.27, "highest_NQR_line_MHz": 5.18}, "Te1": {"Vzz_1e21_V_per_m2": 18.9, "asymmetry": 0.66}, "Te2": {"Vzz_1e21_V_per_m2": -23.1, "asymmetry": 0.77}, "Te3": {"Vzz_1e21_V_per_m2": 17.6, "asymmetry": 0.41}}}, "ground_state": {"method": "r²SCAN+rVV10", "program": "dft", "energy_above_hull_meV_per_atom": 52, "magnetic_order": "none"}, "notes_on_the_results": {"notes": ["By Löwdin's projections, Ga's p orbital along the axis of Vzz holds 0.65 electrons, and the two across it 0.63 each on average. These counts move charge from anions to cations, so they compare only between sites with like neighbours, and to about 0.03 electron. In our tests an imbalance of under 0.2 electron followed the gradient poorly.", "At Ag1, Ag2, Te1, Te2 and Te3, a coarser mesh of k-points may change the gradient by up to a quarter, or by 0.04 × 10²¹ V/m² where it is small.", "Where the asymmetry is near 1, Vzz's sign and axis say little."]}, "run_times": {"this_property": ["r²SCAN+rVV10 single point with electric field gradients, 2 runs (12 atoms): 36 s (288 k-points) and 51 s (576 k-points) on 16 vCPUs (AMD EPYC).", "r²SCAN+rVV10 single point (12 atoms, 288 k-points): 53 s on 16 vCPUs (AMD EPYC).", "Together these used 37 vCPU-minutes."]}}